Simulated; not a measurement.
{"formula": "K2TcI6", "space_group": "P2_1/c", "property": "magnetic ordering temperature, exchange couplings and magnons", "method": {"name": "r²SCAN+rVV10 fit to collinear orders' energies, with a classical Monte Carlo", "program": "The DFT code and UppASD 6.0.2", "known_error": "On insulators in our tests, it came within a quarter of the measured ordering temperature for 8 of 17, and was mostly too high."}, "notes": ["The couplings are from the energies of collinear orders, with the relaxed crystal held. 13 runs were made, in cells of up to 36 atoms. The k-meshes have 8 to 18 points.", "The magnons are from linear spin-wave theory without anisotropy.", "The Curie–Weiss temperature is much rougher than an ordering temperature, and can have the wrong sign where couplings compete.", "A coupling's neighbours are the number of such pairs that an atom of its first site has, on average.", "With the same couplings, quantum spins S would have mean-field and Curie–Weiss temperatures (S + 1)/S times as large as these classical ones.", "The values leave out spin–orbit coupling.", "The remaining notes are on the crystal's structure and ground state.", "Without a U, the gap in r²SCAN+rVV10 of a compound with moments on an open d shell can be several times too narrow.", "With spin–orbit coupling a gap in r²SCAN+rVV10 is usually too narrow, so it needn't be nearer the real one than the gap without.", "r²SCAN+rVV10 can choose the wrong magnetic order, or give one to a crystal that really has none."], "caution": "Some of these results are doubtful; see the notes after them.", "values": {"neel_temperature_K": 12, "mean_field_temperature_K": 22, "curie_weiss_temperature_K": -53, "model_keeps_the_order": true, "magnon_bandwidth_meV": 6.5, "fastest_magnon_speed_km_per_s": 5.5, "slowest_magnon_speed_km_per_s": 1.2, "mean_spins_with_what_they_induce_μB": {"Tc": 3.0}, "chief_couplings": [{"pair": "Tc–Tc", "distance_Å": 7.72, "neighbours": 2, "spins": "parallel", "J_meV": -0.94}, {"pair": "Tc–Tc", "distance_Å": 7.85, "neighbours": 4, "spins": "opposed", "J_meV": -1.28}, {"pair": "Tc–Tc", "distance_Å": 7.9, "neighbours": 4, "spins": "opposed", "J_meV": -1.15}, {"pair": "Tc–Tc", "distance_Å": 7.96, "neighbours": 2, "spins": "parallel", "J_meV": -1.1}]}, "structure": {"cell": {"a": 7.715, "b": 7.965, "c": 13.52, "beta": 124.19}, "sites": [["K", "4e", 0.2777, 0.0705, 0.7508], ["Tc", "2a", 0, 0, 0], ["I", "4e", 0.1696, 0.501, 0.7408], ["I", "4e", 0.2216, 0.7128, 0.0288], ["I", "4e", 0.3259, 0.1943, 0.0361]], "relaxed_in": "r²SCAN+rVV10", "starting_structure": "a measured one from the Crystallography Open Database"}, "ground_state": {"method": "r²SCAN+rVV10", "program": "dft", "energy_above_hull_meV_per_atom": 0, "magnetic_order": "antiferromagnetic"}, "notes_on_the_results": {"notes": ["They are fitted to E = −Σ J e·e over pairs of unit vectors, so a positive J favours parallel spins. There are 4 couplings, out to 8.0 Å, which take in those of longer bonds. The fit misses the energies by 0.20 meV per spin, where those energies span 9.7 meV per spin. So large a misfit could hide weak couplings that matter, so the results are rough.", "All of one atom's couplings add up to: Tc +5.64 meV. In such a sum each counts as positive where it favours this order. In the model, parallel spins lie 9.7 meV per spin above this order, with the structure held.", "In the model this order is stable against every small turn, so no spiral, canting or other order lies lower.", "Couplings that oppose this order cancel 42% of those that favour it. The Monte Carlo's figure is sensitive to errors in that share.", "The remaining notes are on the crystal's structure and ground state.", "An estimate puts this formula's other structure higher. It rests on a stored DFT result in the DFT code's r²SCAN, shifted by a fit to the scale of the DFT code's r²SCAN+rVV10. Only the shift depends on a structure that a learned potential relaxed.", "The ground state's band edges weren't searched for again with spin–orbit coupling, so its gap with that may be too wide."]}, "run_times": {"this_property": ["r²SCAN+rVV10 single point, 13 runs (spin-polarised): from 13 s (18 atoms, 18 k-points) to 44 s (36 atoms, 8 k-points) on 16 vCPUs (AMD EPYC), summing to 5.3 min.", "UppASD, classical Heisenberg Monte Carlo temperature scan with the model's ground state and spin waves (2 spins and 12 couplings per cell, supercells of some thousands of spins): 20 s on 16 vCPUs (AMD EPYC).", "Together these used 90 vCPU-minutes."]}}